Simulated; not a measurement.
{"step": "SiH3CH3* → SiH2CH3* + H*", "covered_by": "PF3*, 7 in the cell, or 4.4 a nm²", "face": "PtSi(011)", "about": "Part of a network of reactions for the thermal atomic layer deposition of PtSi on itself. The slab was cut from the crystal at rev-vdW-DF2's lattice (a = 5.657, b = 3.626, c = 5.967 Å), and is 8.2 Å thick, with its lowest 50% of atoms held and Si outermost. In rev-vdW-DF2 it had the lowest surface energy of 37 endings of 9 low-index faces that aren't polar, each in its smallest cell, at chemical potentials midway between those of the film's equilibria with its two neighbouring solids. In rev-vdW-DF2's tests of this slab with Cl, CO and an adatom, a finer k-mesh than the energies' moved an energy of adsorption by up to 0.02 eV (1.4%), and more held layers by 0.11 eV (9.7%), where the percentages are of those energies' mean size.", "method": "Plane-wave PAW DFT in our DFT code. rev-vdW-DF2 made the structures and vibrations, from starts that learned potentials proposed, and r²SCAN+rVV10, optB88-vdW and RPBE are single points on those structures. optB88-vdW is close kin to rev-vdW-DF2, so their agreement shows little. RPBE has no dispersion, so it binds large fragments too weakly, to the slab and to each other. A star marks what is adsorbed. Energies are electronic, with no zero-point energy unless they say so. PET-MAD ran with D3 dispersion. The slab is Pt48Si48, with its lowest 48 atoms held, in a cell of 1.58 nm² by 27.5 Å, with a dipole correction. Its k-mesh is 2×2 shifted for structures and 2×2 shifted for energies, which are extrapolated from a Gaussian smearing of 0.2 eV. Each energy had a search for lower electronic states. rev-vdW-DF2's also tested for a magnet, and the other methods have spin only where it found one. In a bond or a structure the slab's atoms are marked (s) and the layer's (l), and z is from the slab's highest atom under the layer alone. Atoms count as bonded within 1.22 times the sum of their covalent radii plus 0.1 Å, and hollows of different stacking aren't told apart. Wavenumbers are with the slab held still, so by the reduced mass the stretch of a bond to one of its atoms is too low, by up to about half where that atom is much the lighter. The layer is held still too, so the stretch of a heavy atom's bond to one of its light atoms can be several times too low. The layer's copies are spectators, and whatever the equation names is added to them. Every structure has that same count, which stay whole on the slab but are arranged anew, and its energy is taken against the layer alone, as its own search arranged it, which needn't be the lowest way. What is added can squeeze the spectators into the rest of a small cell, which can cost more than on a wide face at this coverage. Only a metal atom that is added, bare or in a complex, may bond to spectators, and not if one of its ligands is their like. Any other bond to one counts as another species, and so as another step. Whether such a layer would form, or last at a process's temperature, isn't tested here. Each reactant and product is at its lowest found, in a cell of its own with the whole layer. But SiH3CH3* was sought by landing the free molecule, so a lower form may lie behind a barrier. A path may pass through such a form, and the values still count from the given one.", "the_layer_alone_in_rev-vdW-DF2": {"copies_by_their_bonds": {"P to 1 Pt": 3, "P to 1 Si": 2, "P to 2 Si": 2}}, "search": "The learned potential PET-MAD began 18 scans and 40 guesses with the bonds half made, tried tops in 64 further arrangements of the spectators, and refined the lowest. DFT tried 2 of its lowest paths, and a lower one may exist. Moves between sites, of the spectators too, are taken to be faster than the step.", "known_errors": ["Against 15 barriers of small molecules on Ru, Rh, Ir and NiAl, derived from measurements (three are those of functionals that match molecular beams, one of them RPBE), the mean absolute error was 0.41 eV (46% of the mean size) in rev-vdW-DF2, 0.50 (55%) in r²SCAN+rVV10, 0.35 (39%) in optB88-vdW and 0.16 (18%) in RPBE. On average rev-vdW-DF2 put the 7 from the gas 0.56 eV (77%) too low, the 5 splittings on the surface 0.29 eV (31%) too low and the 3 recombinations 0.28 eV (22%) too high. In rev-vdW-DF2, 29 differences between them of over 0.2 eV (0.87 on average) were 58% off, and 86% had the right sign. So rev-vdW-DF2 missed our pass mark (0.2 eV and 25%, with differences under 50% off and 85% right in sign). RPBE met it. Trends between faces are barely tested. No measured case had a halogen, a precursor or a large ligand, or was on Mo or a silicide.", "That check is of clean faces. Among spectators only two values were checked, water's binding among O on Ru and CO's barrier to burning among O on Rh (with 0.44 of a layer, against the measured 0.5), and the mean absolute error was 0.18 eV (20% of the mean size) in rev-vdW-DF2, 0.33 (37%) in r²SCAN+rVV10, 0.18 (21%) in optB88-vdW and 0.27 (30%) in RPBE. These are too few for a pass.", "A lower arrangement may exist. A fragment that is no step's reactant has seldom had such a start.", "Of 161 random states and tops on covered faces, a search twice as long from another seed found one lower by over 0.1 eV for 29 (18%), by 1.12 eV at most, and only a higher one for 25. It found one for 1 of the 2 that had none.", "In 14 random cases with no spin in the narrower cells, VASP's r²SCAN+rVV10 gave the saddles' heights over their two ends within 0.008 eV of this program's on average (1.0% of their mean size), and 0.04 eV at worst."], "outcome": "The top is a saddle that was converged on DFT's forces, with a negative curvature along its mode. DFT relaxations from its two sides gave the structures before and after it. Those could stop at 0.05 eV/Å, so either may be a shelf and no true minimum.", "top_above_the_reactants_eV": {"covered": {"rev-vdW-DF2": 0.62, "optB88-vdW": 0.7, "RPBE": 1.05}, "clean": {"rev-vdW-DF2": 0.35, "r²SCAN+rVV10": 0.23, "optB88-vdW": 0.45, "RPBE": 0.42}}, "top_above_the_free_molecule_eV": {"covered": {"rev-vdW-DF2": 0.28, "r²SCAN+rVV10": 0.13, "optB88-vdW": 0.23, "RPBE": 1.17, "range": "1.04 eV, 230% of their mean size (0.15 eV without RPBE)", "signs": "agree"}, "clean": {"rev-vdW-DF2": 0.04, "r²SCAN+rVV10": -0.1, "optB88-vdW": 0.06, "RPBE": 0.59}}, "top_above_the_products_eV": {"covered": {"r²SCAN+rVV10": 1.35, "optB88-vdW": 1.1, "RPBE": 0.72}, "clean": {"rev-vdW-DF2": 1.7, "r²SCAN+rVV10": 1.9, "optB88-vdW": 1.74, "RPBE": 1.74}}, "reaction_energy_eV": {"covered": {"r²SCAN+rVV10": -0.89, "optB88-vdW": -0.4, "RPBE": 0.33, "signs": "differ, but only by RPBE's"}, "clean": {"rev-vdW-DF2": -1.36, "r²SCAN+rVV10": -1.66, "optB88-vdW": -1.3, "RPBE": -1.32}}, "rise_of_the_top_from_the_clean_face_eV": {"rev-vdW-DF2": 0.23, "r²SCAN+rVV10": 0.23, "optB88-vdW": 0.17, "RPBE": 0.58, "range": "0.41 eV, 136% of their mean size (0.06 eV without RPBE)", "signs": "agree"}, "rates": {"about": "By transition-state theory, at kT/h over the highest in free energy of the top and the two sides, with no tunnelling, diffusion or count of equivalent paths. Where two fragments meet, a constant is per site, and is to be multiplied by both coverages. The adsorbate's atoms vibrate harmonically on a rigid slab, with imaginary modes and those under 50 cm⁻¹ raised to that, which understates the entropy of what is loosely bound. They leave out the layer's own vibrations and the entropy of its arrangements.", "°C": [200, 300, 400], "forward": {"rev-vdW-DF2_zero_point_change_to_the_top_eV": -0.03, "rev-vdW-DF2_prefactor_over_the_top_at_300_°C_per_s": "7.3e+10", "log10_rate_constant_per_s": {"rev-vdW-DF2": [4.6, 5.7, 6.4], "r²SCAN+rVV10": [6.3, 7.1, 7.6], "optB88-vdW": [3.7, 5.0, 5.8], "RPBE": [0.0, 1.9, 3.2], "range": [6.3, 5.2, 4.4], "range_without_RPBE": [2.6, 2.1, 1.8]}}, "backward": {"rev-vdW-DF2_zero_point_change_to_the_top_eV": -0.06, "rev-vdW-DF2_prefactor_over_the_top_at_300_°C_per_s": "1.0e+13", "log10_rate_constant_per_s": {"rev-vdW-DF2": [2.1, 4.0, 5.4], "r²SCAN+rVV10": [-0.9, 1.6, 3.3], "optB88-vdW": [1.8, 3.8, 5.2], "RPBE": [5.9, 7.2, 8.1], "range": [6.8, 5.6, 4.8], "range_without_RPBE": [3.0, 2.4, 2.1]}}, "from_the_gas": {"about": "Of an ideal gas that is trapped at every collision, and then either leaves or takes this step, on 15 sites a nm². It assumes a free way to where the path begins, which may be a ready hole in the layer, so the real chance may be orders of magnitude lower.", "collisions_per_site_and_s_at_10_Pa": [12000.0, 11000.0, 10000.0], "log10_chance_per_collision_if_the_way_in_is_free": {"rev-vdW-DF2": [-7.1, -6.4, -6.0], "r²SCAN+rVV10": [-5.5, -5.2, -4.9], "optB88-vdW": [-6.6, -6.1, -5.6], "RPBE": [-16.6, -14.3, -12.7], "range": [11.1, 9.1, 7.8], "range_without_RPBE": [1.6, 1.2, 1.1]}}}, "in_rev-vdW-DF2": {"apart": {"SiH3CH3*": "it lies clear of the slab", "SiH2CH3*": "Si to 1 Si", "H*": "H to 1 Si"}, "along_the_path": {"before": {"eV_against_the_top_on_the_structures_mesh": -0.65, "parting_Si5–H7_Å": 1.56, "bonded": "no bond to the slab"}, "top": {"eV_against_the_top_on_the_structures_mesh": 0.0, "parting_Si5–H7_Å": 1.73, "bonded": "Si to 1 Si; H to 1 Si"}, "after": {"eV_against_the_top_on_the_structures_mesh": -0.88, "parting_Si5–H7_Å": 2.56, "bonded": "Si to 1 Si; H to 1 Pt"}}, "at_the_top": {"bonds_to_the_slab_Å": {"Si5–Si(s)": [2.76], "H7–Si(s)": [1.65]}, "own_bonds_Å": {"C1–H2": 1.09, "C1–H3": 1.1, "C1–H4": 1.1, "C1–Si5": 1.86, "Si5–H6": 1.49, "Si5–H7": 1.73, "Si5–H8": 1.49}, "bader_charge_e": -0.05, "bader_charges_e": {"C1": -0.73, "H2": 0.06, "H3": 0.06, "H4": 0.04, "Si5": 2.45, "H6": -0.63, "H7": -0.68, "H8": -0.61}, "work_function_eV": {"the_layer_alone": 5.49, "with_it": 5.04}, "wavenumbers_cm-1": "440i 76 99 148 170 256 298 461 589 652 693 802 845 880 911 1230 1391 1413 1491 2142 2195 2930 3034 3081", "to_the_nearest_spectators_Å": ["H8–F(l) 2.51", "H3–F(l) 2.66", "C1–F(l) 2.82"], "structure_Å": "C1 0.00 0.00 3.54; H2 -0.64 -0.87 3.69; H3 0.99 -0.31 3.18; H4 0.12 0.52 4.50; Si5 -0.76 1.31 2.44; H6 0.26 2.34 2.12; H7 -1.46 1.60 0.89; H8 -1.99 1.87 3.07; Si(s) -1.16 0.31 -0.10; F(l) -4.02 3.20 2.41; F(l) 3.42 -1.29 2.76; F(l) 0.25 -2.25 1.86"}}, "notes": ["In RPBE the reactant lies above the free molecule at this structure, so barriers and rates from that state mean little there."], "doubts": ["The barrier to getting through the layer from the gas has no estimate here, and may be what limits this step."], "notes_on_the_results": {"doubts": ["H*, with the layer, moves an atom of the slab by about 1.25 Å, so it doesn't simply lie on the face as that was cut.", "The top is taken against the reactant's rearranged layer too."]}, "run_times": ["a search for a fragment's layers with the learned potential PET-MAD (144 atoms): 4,446 s on 16 vCPUs (AMD EPYC).", "anneals by molecular dynamics, and relaxations with a learned potential, and not DFT (124 atoms): 162 s on one shared H100.", "relaxations with a learned potential, and not DFT (124 atoms): 2 s on one shared H100.", "rev-vdW-DF2 relaxation of a slab in our DFT code, 5 runs (124 atoms): 221 to 416 s each on 16 vCPUs (AMD EPYC, Intel Xeon).", "rev-vdW-DF2 single point on a slab in our DFT code, with a search for lower electronic states, 6 runs (124 to 132 atoms): 66 to 725 s each on 16 vCPUs (AMD EPYC, Intel Xeon).", "a search for a fragment's poses with the learned potential PET-MAD (104 atoms): 218 s on 16 vCPUs (AMD EPYC).", "a search for a step's saddles with the learned potential PET-MAD, 2 runs (104 to 132 atoms): 1,824 to 2,480 s each on 16 vCPUs (AMD EPYC, Intel Xeon).", "a search for a fragment's poses among spectators with the learned potential PET-MAD (132 atoms): 529 s on 16 vCPUs (AMD EPYC).", "rev-vdW-DF2 search for a saddle and its ends in our DFT code, with the learned potential PET-MAD choosing the steps (132 atoms): 2,979 s on 16 vCPUs (Intel Xeon).", "r²SCAN+rVV10 single point on a slab in our DFT code, with a search for lower electronic states, 3 runs (124 to 132 atoms): 268 to 622 s each on 16 vCPUs (Intel Xeon).", "optB88-vdW single point on a slab in our DFT code, with a search for lower electronic states, 3 runs (124 to 132 atoms): 91 to 120 s each on 16 vCPUs (AMD EPYC, Intel Xeon).", "RPBE single point on a slab in our DFT code, with a search for lower electronic states, 3 runs (124 to 132 atoms): 39 to 161 s each on 16 vCPUs (AMD EPYC, Intel Xeon).", "rev-vdW-DF2 force constants of an adsorbate by finite differences in our DFT code, 2 runs (132 atoms): 859 to 2,415 s each on 16 vCPUs (AMD EPYC, Intel Xeon)."]}